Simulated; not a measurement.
{"formula": "Cs2TlCl5", "space_group": "Pnma", "property": "effective masses", "method": {"name": "r²SCAN+rVV10 without spin–orbit coupling or phonons, as the bare bands' conductivity masses, averaged over each edge's carriers at 300 K", "program": "The DFT code and BoltzTraP2 26.3.1", "known_error": "We have no test on bands as narrow as its holes', whose masses depend strongly on the functional, and whose real carriers often hop as small polarons, while in our tests the electrons' masses of 12 semiconductors were 8% off HSE06's."}, "notes": ["A carrier's mass is the harmonic mean over directions.", "The distance to the next band is the least at one k-point, among the states within 0.1 eV of the edge.", "Coordinates of k are in the reciprocal axes of the conventional cell.", "The remaining notes are on the crystal's structure and ground state.", "The gap of a halide in r²SCAN+rVV10 is typically 25 to 35% too narrow, by our tests."], "caution": "Some of these results are doubtful; see the notes after them.", "structure": {"cell": {"a": 9.239, "b": 7.426, "c": 14.923}, "sites": [["Cs", "4c", 0.0319, 0.25, 0.2026], ["Cs", "4c", 0.3245, 0.25, 0.9211], ["Tl", "4c", 0.3107, 0.25, 0.5706], ["Cl", "4a", 0, 0, 0], ["Cl", "4c", 0.1978, 0.25, 0.4144], ["Cl", "4c", 0.4777, 0.25, 0.7033], ["Cl", "8d", 0.1537, 0.5096, 0.6246]], "relaxed_in": "r²SCAN+rVV10", "starting_structure": "a measured one from the Crystallography Open Database"}, "values": {"electron_mass_mₑ": 0.93, "electron_masses_by_direction_mₑ": {"along b": 0.54, "along a": 0.86, "along c": 4.9}, "electron_density_of_states_mass_mₑ": 1.1, "effective_density_of_conduction_states_at_300_K_per_cm3": 2.8e+19, "conduction_bottom_at": "Γ", "distance_to_the_next_conduction_band_eV": 0.0, "hole_mass_mₑ": 5.1, "hole_masses_by_direction_mₑ": {"along b": 2.5, "along a": 7.7, "along c": 18}, "hole_density_of_states_mass_mₑ": 11, "effective_density_of_valence_states_at_300_K_per_cm3": 9.1e+20, "valence_top_at": "Γ", "distance_to_the_next_valence_band_eV": 0.0}, "ground_state": {"method": "r²SCAN+rVV10", "program": "dft", "energy_above_hull_meV_per_atom": 0, "magnetic_order": "none"}, "notes_on_the_results": {"notes": ["HSE06 puts the valence top at zone-boundary point k = (0, 0.5, 0.5), so the holes' masses may differ from these.", "A check of the slopes at some points suggests that the interpolation makes the holes about 11% too heavy."]}, "run_times": {"this_property": ["r²SCAN+rVV10 single point with band energies, 6 runs (32 atoms, 12 k-points): from 17 s (bands at 16 k-points) to 1.8 min (bands at 320 k-points) on 16 vCPUs (AMD EPYC), summing to 6.1 min.", "BoltzTraP2, band interpolation and Boltzmann transport (32 atoms, 22 bands, 357 irreducible k-points): 9 s on 4 vCPUs (AMD EPYC).", "Together these used 99 vCPU-minutes."]}}